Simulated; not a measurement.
{"reaction": "InCl2Br → InClBr + Cl", "what": "Loss of Cl from bromodichloroindium as a radical, in the gas", "about": "Each species is calculated as one uncharged molecule in vacuum, in its lowest form found, whatever its form in a real solid, liquid or vapour. Molecules are chosen to fill series, and some have never been made.", "series": ["Loss of Cl from MCl2Br as a radical, in the gas", "Loss of X from InBrX2 as a radical, in the gas", "Loss of Cl from InCl2Z as a radical, in the gas"], "method": {"program": "The DFT code, in Gaussian basis sets, with all electrons and scalar relativity (X2C).", "structures": "Shapes, conformers and spins were searched with the learned potential OrbMol-v2. The lowest few of each spin were then relaxed in PBE0-D3(BJ), which also gave the harmonic vibrations. That used x2c-TZVPPall on C and H, and the energies' basis on other atoms.", "energies": "Single points on those structures, each with a search for lower electronic states, in x2c-TZVPPall (quadruple zeta from K on) with added diffuse functions, and with no counterpoise correction. Open shells are unrestricted, and so is a singlet where that lowers it. Each species has the spin that is lowest in ωB97M-V, which is the main method. ωB97M(2) is a double hybrid.", "CCSD(T)": "On restricted Hartree–Fock orbitals, in x2c-TZVPPall, plus MP2's change on going to x2c-QZVPPall with added diffuse functions. Hf to Hg instead have cc-pwCVTZ-PP and cc-pwCVQZ-PP, with core potentials. The valence is correlated, with any shells just under it, and the rest is frozen. It isn't extrapolated to a complete basis.", "thermal_terms": "An ideal gas at 1 bar, of rigid rotors with PBE0-D3(BJ)'s unscaled harmonic vibrations. The entropy of modes under about 100 cm⁻¹ is damped by Grimme's formula. Only one conformer counts, so entropies and free energies of floppy molecules are rough. All the methods share these terms, and the spin–orbit shift.", "charges_and_bond_orders": "Intrinsic charges and spin populations come from the DFT code's own form of intrinsic atomic orbitals, and bond orders are Wiberg–Mayer indices in similar orbitals.", "spin_orbit_coupling": "Its shift is that of self-consistent two-component PBE0, in a triple-zeta basis with spin–orbit core potentials on heavy atoms. A light degenerate radical has its first-order lowering instead, and a free F, Cl or Br atom has its hydride's shift plus that lowering (an atom's from the DFT code's built-in PBE atom)."}, "check_against_measurements": "This reaction counts as unchecked, as the check had too few cases like it. On 36 measured main-group bond enthalpies (nearly all to H, halogens or alkyls, and none of them to Ga or In), ωB97M-V is off by a mean of 10 kJ/mol (3.1%), and passes the marks that were set beforehand.", "check_of_the_search": "Of 139 random reactions that were searched again, with 2.5 times the effort and other random starts, 0 of 263 species and 2 of 32 saddles came out over 4 kJ/mol lower. The largest fall in a barrier was 41 kJ/mol (13%). The reaction enthalpies moved by a mean of 0.1 kJ/mol (0.04%). That leaves out 1 whose repeat hadn't ended.", "products_less_reactants": {"enthalpy_at_298_K_kJ_per_mol": {"ωB97M-V": 360.3, "PBE0-D3(BJ)": 350.3, "r²SCAN-D4": 351.2, "ωB97M(2)": 358.9, "CCSD(T)": 352.0}, "agreement": "The 5 values agree on its sign. They span 10 kJ/mol, or 3% of ωB97M-V's.", "its_parts_kJ_per_mol": {"ωB97M-V electronic energy": 366.2, "spin–orbit shift": -3.7, "PBE0-D3(BJ) zero-point energy": -3.8, "heating to 298 K": 1.7}, "PBE0-D3(BJ)_entropy_at_298_K_J_per_mol_K": 138, "ωB97M-V_Gibbs_energy_at_1_bar_kJ_per_mol": {"298 K": 319, "500 K": 290, "700 K": 261}, "D3(BJ)_dispersion's_part_of_PBE0's_value_kJ_per_mol": 4.6}, "the_broken_bond_in_PBE0-D3(BJ)": {"ligand": "Cl", "distances_Å": {"In–Cl": 2.298}, "bond_order": 0.92, "relaxed_force_constant_N_per_m": 228, "ligand's_intrinsic_charge_e": -0.35, "ligand's_Bader_charge_e": -0.55, "electronic_energy_to_part_the_unrelaxed_fragments_kJ_per_mol": 359, "their_relaxation_afterwards_kJ_per_mol": {"the rest": -4, "the ligand": 0}}, "ceilings_on_the_rate": {"method": "A rough ceiling, as no path was searched: the equilibrium constant, times the rate at which the two products would rejoin if every collision of hard spheres 5 Å across did so, and at most kT/h. A barrier to rejoining, a change of spin or the need to line up makes the real rate lower, perhaps by powers of ten. It's the forward rate alone, in the high-pressure limit, so a small molecule at a reactor's pressure can be far slower, and a surface far faster. The rates aren't checked against measurements, and an error of 10 kJ/mol changes one 8-fold at 300 °C. The methods share their entropies, whose error can be tenfold too, and isn't in the spread.", "200 °C": {"log10_of_the_rate_per_s": {"ωB97M-V": -22.6, "PBE0-D3(BJ)": -21.5, "r²SCAN-D4": -21.6, "ωB97M(2)": -22.5, "CCSD(T)": -21.7}, "spread_across_methods_in_powers_of_ten": 1.1, "in_ωB97M-V": {"set_by": "the products' parting", "ΔH_kJ_per_mol": 360, "log10_of_the_prefactor_of_exp(−ΔH/RT)_per_s": 17.2}}, "300 °C": {"log10_of_the_rate_per_s": {"ωB97M-V": -15.7, "PBE0-D3(BJ)": -14.8, "r²SCAN-D4": -14.8, "ωB97M(2)": -15.5, "CCSD(T)": -14.9}, "spread_across_methods_in_powers_of_ten": 0.9, "in_ωB97M-V": {"set_by": "the products' parting", "ΔH_kJ_per_mol": 360, "log10_of_the_prefactor_of_exp(−ΔH/RT)_per_s": 17.1}}, "400 °C": {"log10_of_the_rate_per_s": {"ωB97M-V": -10.8, "PBE0-D3(BJ)": -10.0, "r²SCAN-D4": -10.1, "ωB97M(2)": -10.7, "CCSD(T)": -10.1}, "spread_across_methods_in_powers_of_ten": 0.8, "in_ωB97M-V": {"set_by": "the products' parting", "ΔH_kJ_per_mol": 360, "log10_of_the_prefactor_of_exp(−ΔH/RT)_per_s": 17.1}}}, "species": [{"species": "InCl2Br", "name": "bromodichloroindium", "formula": "BrCl2In", "spin": "singlet", "starts_relaxed": {"by the learned potential": 16, "by DFT, until clearly higher": 3}, "in_PBE0-D3(BJ)": {"bonds_to_the_centre": [{"ligand": "Cl", "count": 2, "distances_Å": {"In–Cl": 2.298}, "bond_order": 0.92, "relaxed_force_constant_N_per_m": 228, "ligand's_intrinsic_charge_e": -0.35}, {"ligand": "Br", "count": 1, "distances_Å": {"In–Br": 2.428}, "bond_order": 1.0, "relaxed_force_constant_N_per_m": 201, "ligand's_intrinsic_charge_e": -0.27}], "angles_degrees": {"Br–In–Cl": [121], "Cl–In–Cl": [119]}, "centre's_charge_e": {"intrinsic": 0.96, "Bader": 1.56}, "dipole_moment_D": 0.53, "highest_filled_level_eV": -8.96, "orbital_gap_eV": 6.02, "zero_point_energy_kJ_per_mol": 7.6, "entropy_at_298_K_J_per_mol_K": 355, "strongest_harmonic_infrared_bands_[cm⁻¹,km/mol]": [[258, 15], [370, 44], [392, 69]], "atoms_Å": "In 0.000 0.000 0.000; Cl 0.615 -1.387 -1.727; Cl -0.022 2.269 -0.362; Br -0.613 -0.915 2.163"}}, {"species": "InClBr", "name": "bromochloroindium", "formula": "BrClIn", "spin": "doublet", "⟨S²⟩_in_ωB97M-V": 0.756, "starts_relaxed": {"by the learned potential": 8, "by DFT, until clearly higher": 3}, "in_PBE0-D3(BJ)": {"bonds_to_the_centre": [{"ligand": "Cl", "count": 1, "distances_Å": {"In–Cl": 2.355}, "bond_order": 0.94, "relaxed_force_constant_N_per_m": 177, "ligand's_intrinsic_charge_e": -0.36}, {"ligand": "Br", "count": 1, "distances_Å": {"In–Br": 2.498}, "bond_order": 1.02, "relaxed_force_constant_N_per_m": 147, "ligand's_intrinsic_charge_e": -0.28}], "angles_degrees": {"Br–In–Cl": [120]}, "centre's_charge_e": {"intrinsic": 0.65, "Bader": 1.05}, "centre's_intrinsic_spin_population": 0.64, "dipole_moment_D": 2.41, "highest_filled_level_eV": -6.97, "orbital_gap_eV": 2.55, "zero_point_energy_kJ_per_mol": 3.8, "entropy_at_298_K_J_per_mol_K": 328, "strongest_harmonic_infrared_bands_[cm⁻¹,km/mol]": [[228, 20], [336, 62]], "atoms_Å": "In 0.000 0.000 0.000; Cl -2.144 -0.649 0.727; Br 1.315 -1.498 -1.506"}}, {"species": "Cl", "name": "chlorine atom", "formula": "Cl", "smiles": "[Cl]", "spin": "doublet", "⟨S²⟩_in_ωB97M-V": 0.752}], "run_times": ["search over shapes, conformers and spins, with the learned potential OrbMol-v2, 2 runs (3 to 4 atoms): 11 to 23 s each on 4 vCPUs (AMD EPYC).", "PBE0-D3(BJ) relaxations and vibrations, in the DFT code, 3 runs (1 to 4 atoms): 5 to 269 s each on 4 vCPUs (AMD EPYC, Intel Xeon).", "single points in four functionals, with PBE0's charges and bond orders, in the DFT code, 3 runs (1 to 4 atoms): 7 to 75 s each on 4 vCPUs (AMD EPYC, Intel Xeon).", "PBE0 single points without and with spin–orbit coupling, in the DFT code, 3 runs (2 to 4 atoms): 3 to 24 s each on 4 vCPUs (AMD EPYC).", "CCSD(T) in a triple-zeta basis, and MP2 in a quadruple-zeta one, in the DFT code, 2 runs (3 to 4 atoms): 20 to 25 s each on 8 vCPUs (AMD EPYC).", "CCSD(T) in a triple-zeta basis, and MP2 in a quadruple-zeta one, in the DFT code (1 atoms): 4 s on 4 vCPUs (AMD EPYC).", "PBE0-D3(BJ) single points of the two unrelaxed fragments, in the DFT code (3 atoms): 5 s on 4 vCPUs (AMD EPYC)."]}